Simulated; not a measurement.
{"formula": "SeOF2", "space_group": "Pca2_1", "property": "spin–orbit splittings at the band edges", "method": {"name": "r²SCAN with spin–orbit coupling", "program": "dft", "known_error": "In our tests on 11 semiconductors with no atom heavier than tellurium, r²SCAN's split-off energies were typically 5% under the measured ones (in Carrier and Wei, arXiv:cond-mat/0403409), while its gaps are usually too narrow, and its spin splittings have had only one test against measurement (Sakano et al., arXiv:1205.3005)."}, "notes": ["The bands, and so the gap, were made self-consistent with spin–orbit coupling, with no atom moved.", "Coordinates of k are in the reciprocal axes of the conventional cell.", "The remaining notes are on the crystal's structure and ground state.", "In a crystal of molecules, the gap in r²SCAN+rVV10 was typically 35 to 45% narrower than by G₀W₀ in our tests."], "values": {"r²SCAN_gap_without_the_coupling_eV": 4.49, "r²SCAN_gap_with_the_coupling_eV": 4.47, "valence_top_at": "near k = (0.02, 0, 0)", "conduction_bottom_at": "near k = (0.02, 0, 0)", "valence_spin_splitting_meV": 0, "valence_spin_splitting_coefficient_α_eV_Å": "under 0.05", "conduction_spin_splitting_meV": 7, "conduction_spin_splitting_coefficient_α_eV_Å": 0.14}, "structure": {"cell": {"a": 5.488, "b": 7.387, "c": 6.062}, "sites": [["Se", "4a", 0.0385, 0.1881, 0], ["O", "4a", 0.2529, 0.088, 0.1362], ["F", "4a", 0.1251, 0.7174, 0.7205], ["F", "4a", 0.1737, 0.3956, 0.9456]], "relaxed_in": "r²SCAN+rVV10", "starting_structure": "a measured one from the Crystallography Open Database"}, "ground_state": {"method": "r²SCAN+rVV10", "program": "dft", "energy_above_hull_meV_per_atom": 0, "magnetic_order": "none"}, "notes_on_the_results": {"notes": ["Without the coupling, neither edge is a threefold level that lies clear of the other bands, so no split-off energy is given.", "Spins at the valence edge: the band's two branches lie within 1 meV of each other. Near Γ they have no splitting that is linear in k, or one with a coefficient under 0.05 eV Å. The fit gives about 0.043, which is too small to be resolved here.", "Spins at the conduction edge: the band's two branches lie 6.5 meV apart. The edge lies 0.024 Å⁻¹ from Γ, where time reversal makes them meet, and 1.3 meV lower than the band there. Near Γ they part by 2αk, with a linear coefficient α of 0.14 eV Å along [1 0 0] and next to nothing across it. The spins keep mostly to one axis, along [0 1 0]. Their component along it makes up 95% of their squared length, with each direction of k weighted by its splitting squared. Rashba's pattern makes up 71% of the spins' squared length, with the same weights.", "The remaining notes are on the crystal's structure and ground state.", "Its volume ends 7% smaller than in the measured structure from which it began. The calculation leaves out thermal and zero-point expansion."]}, "run_times": {"this_property": ["r²SCAN single point, 2 runs (16 atoms): 10 s (36 k-points) and 20 s (160 k-points) on 4 vCPUs (AMD EPYC).", "r²SCAN single point with band energies (16 atoms, 36 k-points, bands at 72 k-points): 12 s on 16 vCPUs (AMD EPYC).", "r²SCAN single point with band energies (16 atoms, 36 k-points, bands at 4 k-points): 9 s on 4 vCPUs (AMD EPYC).", "r²SCAN+SOC single point with band energies (16 atoms, 36 k-points, with a search for the band edges over many further k-points): 41 s on 16 vCPUs (AMD EPYC).", "Together these used 17 vCPU-minutes."]}}